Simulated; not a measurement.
{"formula": "BaMgBiSb", "space_group": "I4/mmm", "property": "orbital make-up of the electronic states", "method": {"name": "r²SCAN+rVV10, with Löwdin's projections of the states", "program": "our DFT code", "known_error": "In our tests on 61 crystals, our DFT code and VASP agreed within 0.05 eV on a centre and 1 point on a share nine times in ten, but another choice of orbitals often changes a share by 10 to 60% of itself, and typically moves a centre by 0.1 eV, or by 0.3 for an early metal's d and 0.7 for a metal's p."}, "notes": ["Our DFT code projects the states on free atoms' orbitals, made orthogonal by Löwdin's method, and our own script averages over energy, so counts and shares are approximate.", "A shell's centre is the mean energy of the middle 80% of its filled states, over all its element's atoms, and its marks are the means around their 10% and 90% points. Its count includes its share of the bonds, so a formally empty shell has one too.", "Energies are from the Fermi level, and states are counted down to −17 eV. A shell may have gaps between its marks, so its centre is a mean and needn't be a level. Weight in a distant band can pull a mark far out, and the centre too.", "Densities of states are of both spins, and are converged to about 5%, except beside narrow peaks and in dips. Those at the Fermi level are averaged over about 0.1 eV, so beside a steep edge they take in its tail.", "The rest of the states lies in shells that aren't named, such as most elements' outer s, or in no orbital, as between the atoms. Most metals' empty p shells aren't projected on, so their neighbours' counts and shares take in part of that weight.", "The empty d shell of Ba is projected on for the shares, and not for the counts.", "The d shell of Ba is wide enough to take in part of the neighbours' states, so its weight at the Fermi level can be too high.", "These states are calculated without spin–orbit coupling, which would split Ba 5p, Bi 6p and Sb 5p."], "caution": "The crystal's structure or ground state is in some doubt; see the notes after the results.", "values": {"filled_shells": {"Ba 5p": {"electrons_per_atom": 6.0, "centre_eV": -13.54, "lower_mark_eV": -13.7, "upper_mark_eV": -13.1}, "Bi 6s": {"electrons_per_atom": 1.8, "centre_eV": -10.54, "lower_mark_eV": -11.0, "upper_mark_eV": -8.8}, "Bi 6p": {"electrons_per_atom": 4.8, "centre_eV": -2.0, "lower_mark_eV": -3.8, "upper_mark_eV": -0.8}, "Sb 5s": {"electrons_per_atom": 1.8, "centre_eV": -8.52, "lower_mark_eV": -10.0, "upper_mark_eV": -5.3}, "Sb 5p": {"electrons_per_atom": 3.8, "centre_eV": -1.76, "lower_mark_eV": -5.1, "upper_mark_eV": -0.4}}, "states_at_the_fermi_level_per_eV_per_atom": 0.18, "mean_states_per_eV_per_atom_in_ranges_from_the_fermi_level": {"−1.5 to 0 eV": 0.68, "−0.3 to 0 eV": 0.27, "0 to 0.3 eV": 0.062, "0 to 1.5 eV": 0.14}, "shares_at_the_fermi_level_percent": {"Sb 5p": 59, "Ba 5d": 35, "Bi 6p": 3, "Sb 5s": 2, "the rest": 2}, "states_at_the_fermi_level_per_eV_per_atom_of_its_element": {"Ba 5d": 0.25, "Bi 6s": 0.0, "Bi 6p": 0.019, "Sb 5s": 0.011, "Sb 5p": 0.42}}, "structure": {"cell": {"a": 4.59, "c": 25.017}, "sites": [["Ba", "4e", 0, 0, 0.1095], ["Mg", "4d", 0, 0.5, 0.25], ["Bi", "4e", 0, 0, 0.3234], ["Sb", "4c", 0, 0.5, 0]], "relaxed_in": "r²SCAN+rVV10", "starting_structure": "a calculated one from the Open Quantum Materials Database"}, "ground_state": {"method": "r²SCAN+rVV10", "program": "our DFT code", "energy_above_hull_meV_per_atom": 85, "magnetic_order": "none"}, "notes_on_the_results": {"notes": ["Within 1.5 eV of the Fermi level the density of states, per eV and atom and averaged over about 0.1 eV, is highest (1.06) at −1.20 eV. It stays above half of that from −2.48 to −0.43 eV, which reaches beyond those 1.5 eV. Within 1.5 eV of the Fermi level it is lowest (0.064) at +0.15 eV.", "The remaining notes are on the crystal's structure and ground state.", "The crystal lies 85 meV per atom above another structure of this formula, one from OQMD in space group I4/mmm too but with its atoms arranged differently.", "Spin–orbit coupling takes the ground state's density of states at the Fermi level from 0.18 to 0.10 per eV per atom."]}, "run_times": {"this_property": ["Our DFT code, r²SCAN+rVV10 single point with density of states, 2 runs (8 atoms, 8×8×8 k-mesh, 15×15×15 k-mesh for the density of states): 54 to 59 s each on 16 vCPUs (Intel Xeon).", "Of these, the runs added for the analysis of the shells (methods run: r²SCAN+rVV10) used 16 vCPU-minutes.", "Of these, the runs added for the analysis of the Fermi level (methods run: r²SCAN+rVV10) used 14 vCPU-minutes.", "A calculation may also rest on runs that weren't added for it."]}}